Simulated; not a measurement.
{"series": "Selective deposition: AlEt₃ [triethylaluminium] on each surface", "what_changes": "the surface", "about": "These values are gathered from the members' own records, and the series may have further members that aren't given here. A pair of members is compared in the methods that have both. The methods disagree on it if two put it in opposite orders, each by more than any stated margin, and it's otherwise too close to tell if one is within that margin. Signs are counted likewise. A percentage is null where the mean size is within the margin. Agreement between methods doesn't show that they're right.", "quantities": [{"quantity": "the whole molecule's adsorption energy, in eV", "methods_and_checks": ["Plane-wave PAW DFT on slabs in the DFT code. Learned potentials proposed the structures, r²SCAN+rVV10 converged them, and any other method is a single point on those. Energies have no zero-point terms. The fastest of the searched reactions is taken for each member, by transition-state theory at 250 °C and 10 Pa, so its sort can change along the series. No rate can exceed the gas's collisions with a site. A star marks what is bound to the surface, and an amorphous face is one small patch, whose sites may not be typical. A product can fall back until its by-product leaves, or until a further step uses it up, which is assumed to take a second. An H atom that splits off an arriving molecule on a metal is assumed not to return. This method's transition states missed our check against measurements: r²SCAN+rVV10 put 18 of 19, mostly of small molecules on silicon and metals, lower against the gas than experiments do, and was off by 0.38 eV on average (76% of their mean size, or 3.7 decades in a rate at 250 °C), and rev-vdW-DF2 by 0.30 eV (59%). A second check judged r²SCAN+rVV10's mean errors by pass marks that we fixed beforehand. Its measurements are mostly of small molecules, and its desorptions mostly of weakly bound ones, near 200 K. The 55 free-energy barriers to desorption from metals were 22% off, mostly too high, which passes, but is no better than guessing one value for all (rev-vdW-DF2 was 30% off, mostly too low, and misses). Without Au and Ag r²SCAN+rVV10's error is 32%, which would miss. The 31 on bare oxides and graphite were 18% off, which passes (rev-vdW-DF2 was 29% off, and misses). The 20 prefactors of desorption were 1.5 decades off, mostly too high, which only just passes, but is no better than guessing one value for all. The 16 free-energy barriers to a first reaction on metals were 26% off, mostly too low, which misses (rev-vdW-DF2 was 26% off, mostly too low, and misses). The 14 free-energy barriers to a layer's decomposition on metals were 51% off, mostly too high, which misses, and is no better than guessing one value for all (rev-vdW-DF2 was 50% off, and misses). The worst was four times too high, in a perfect layer that left its fragments no free site, and 3 more layers gave no value. The 10 chances that a precursor reacts at a collision were 4.2 decades off, too high in 8, which misses, and is no better than guessing one value for all (rev-vdW-DF2 was 4.0 decades off, too high in 8, and misses). About half of those references are our estimates from the dose that saturates a face, whereas the calculation is for its best site. The 12 chances that H₂ or CH₄ reacts at a collision with a metal were 1.6 decades off, too high in 12, which passes (rev-vdW-DF2 was 1.0 decades off, too high in 10, and passes). The 43 full layers' densities were 27% off, which misses. On metals the outcome was right for 42 of 43 molecules that react on heating, and 18 of 27 that leave whole, which misses. Another 5 of its slowest cases hadn't ended. No rate was checked for a precursor of Mo, Ru or Hf, on a native oxide, or for any precursor on a layer. These are calculated steps on ideal slabs, and no forecast of whether or where a film grows, even where the methods agree. A rule that we built on such steps called 22 of 50 published cases of selective deposition rightly (44%), where always saying “no selectivity” gets 25."], "members": [{"member": "amorphous SiO₂ with 4.1 OH per nm²", "r²SCAN+rVV10": -1.25, "rev-vdW-DF2": -1.03, "optB88-vdW": -1.23, "HSE06-D3(BJ)": -1.24, "ωB97M-V": -1.19}, {"member": "amorphous Si₃N₄ with 4.3 NH₂ and 4.3 NH per nm²", "r²SCAN+rVV10": -1.8, "rev-vdW-DF2": -1.62, "optB88-vdW": -1.88, "HSE06-D3(BJ)": -1.95, "ωB97M-V": -1.88}, {"member": "bare Cu(111)", "note": "The bound molecule comes within 2.8 Å of its periodic image, so its energy includes that contact.", "r²SCAN+rVV10": -1.45, "rev-vdW-DF2": -1.02, "optB88-vdW": -1.1}, {"member": "bare Mo(110)", "r²SCAN+rVV10": -2.61, "rev-vdW-DF2": -2.26, "optB88-vdW": -2.19}, {"member": "bare Ru(0001)", "r²SCAN+rVV10": -2.96, "rev-vdW-DF2": -2.44, "optB88-vdW": -2.32}, {"member": "bare W(110)", "r²SCAN+rVV10": -2.74, "rev-vdW-DF2": -2.25, "optB88-vdW": -2.13}, {"member": "methylated amorphous SiO₂ (a model of SiOCH), with 2.8 Si–CH₃ and 1.4 OH per nm²", "r²SCAN+rVV10": -1.1, "rev-vdW-DF2": -0.96, "optB88-vdW": -1.21, "HSE06-D3(BJ)": -1.16, "ωB97M-V": -1.13}], "agreement": {"margin": 0.03, "all methods": {"on_each_member's_sign": {"agree": 7, "disagree": 0}, "on_each_pair's_order": {"agree": 17, "disagree": 3, "too_close_to_tell": 1}}, "rev-vdW-DF2 against r²SCAN+rVV10": {"on_each_member's_sign": {"agree": 7, "disagree": 0}, "on_each_pair's_order": {"agree": 19, "disagree": 0, "too_close_to_tell": 2}, "mean_difference": 0.333, "mean_absolute_difference_as_percent_of_the_mean_size": 16.8, "mean_absolute_difference_in_changes_between_members_as_percent_of_their_mean_size": 20.3}, "optB88-vdW against r²SCAN+rVV10": {"on_each_member's_sign": {"agree": 7, "disagree": 0}, "on_each_pair's_order": {"agree": 17, "disagree": 3, "too_close_to_tell": 1}, "mean_difference": 0.264, "mean_absolute_difference_as_percent_of_the_mean_size": 16.0, "mean_absolute_difference_in_changes_between_members_as_percent_of_their_mean_size": 41.5}, "HSE06-D3(BJ) against r²SCAN+rVV10": {"on_each_member's_sign": {"agree": 3, "disagree": 0}, "on_each_pair's_order": {"agree": 3, "disagree": 0}, "mean_difference": -0.0667, "mean_absolute_difference_as_percent_of_the_mean_size": 5.3, "mean_absolute_difference_in_changes_between_members_as_percent_of_their_mean_size": 22.9}, "ωB97M-V against r²SCAN+rVV10": {"on_each_member's_sign": {"agree": 3, "disagree": 0}, "on_each_pair's_order": {"agree": 3, "disagree": 0}, "mean_difference": -0.0167, "mean_absolute_difference_as_percent_of_the_mean_size": 4.1, "mean_absolute_difference_in_changes_between_members_as_percent_of_their_mean_size": 20.0}}}, {"quantity": "the energy of the fastest reaction's top, from the reactants, in eV", "methods_and_checks": ["Plane-wave PAW DFT on slabs in the DFT code. Learned potentials proposed the structures, r²SCAN+rVV10 converged them, and any other method is a single point on those. Energies have no zero-point terms. The fastest of the searched reactions is taken for each member, by transition-state theory at 250 °C and 10 Pa, so its sort can change along the series. No rate can exceed the gas's collisions with a site. A star marks what is bound to the surface, and an amorphous face is one small patch, whose sites may not be typical. A product can fall back until its by-product leaves, or until a further step uses it up, which is assumed to take a second. An H atom that splits off an arriving molecule on a metal is assumed not to return. This method's transition states missed our check against measurements: r²SCAN+rVV10 put 18 of 19, mostly of small molecules on silicon and metals, lower against the gas than experiments do, and was off by 0.38 eV on average (76% of their mean size, or 3.7 decades in a rate at 250 °C), and rev-vdW-DF2 by 0.30 eV (59%). A second check judged r²SCAN+rVV10's mean errors by pass marks that we fixed beforehand. Its measurements are mostly of small molecules, and its desorptions mostly of weakly bound ones, near 200 K. The 55 free-energy barriers to desorption from metals were 22% off, mostly too high, which passes, but is no better than guessing one value for all (rev-vdW-DF2 was 30% off, mostly too low, and misses). Without Au and Ag r²SCAN+rVV10's error is 32%, which would miss. The 31 on bare oxides and graphite were 18% off, which passes (rev-vdW-DF2 was 29% off, and misses). The 20 prefactors of desorption were 1.5 decades off, mostly too high, which only just passes, but is no better than guessing one value for all. The 16 free-energy barriers to a first reaction on metals were 26% off, mostly too low, which misses (rev-vdW-DF2 was 26% off, mostly too low, and misses). The 14 free-energy barriers to a layer's decomposition on metals were 51% off, mostly too high, which misses, and is no better than guessing one value for all (rev-vdW-DF2 was 50% off, and misses). The worst was four times too high, in a perfect layer that left its fragments no free site, and 3 more layers gave no value. The 10 chances that a precursor reacts at a collision were 4.2 decades off, too high in 8, which misses, and is no better than guessing one value for all (rev-vdW-DF2 was 4.0 decades off, too high in 8, and misses). About half of those references are our estimates from the dose that saturates a face, whereas the calculation is for its best site. The 12 chances that H₂ or CH₄ reacts at a collision with a metal were 1.6 decades off, too high in 12, which passes (rev-vdW-DF2 was 1.0 decades off, too high in 10, and passes). The 43 full layers' densities were 27% off, which misses. On metals the outcome was right for 42 of 43 molecules that react on heating, and 18 of 27 that leave whole, which misses. Another 5 of its slowest cases hadn't ended. No rate was checked for a precursor of Mo, Ru or Hf, on a native oxide, or for any precursor on a layer. These are calculated steps on ideal slabs, and no forecast of whether or where a film grows, even where the methods agree. A rule that we built on such steps called 22 of 50 published cases of selective deposition rightly (44%), where always saying “no selectivity” gets 25."], "members": [{"member": "amorphous SiO₂ with 4.1 OH per nm²", "note": "O–H* + AlEt₃ → O–AlEt₂* + C₂H₆.", "r²SCAN+rVV10": -1.02, "rev-vdW-DF2": -0.88, "optB88-vdW": -1.11, "HSE06-D3(BJ)": -1.01, "ωB97M-V": -0.88}, {"member": "amorphous Si₃N₄ with 4.3 NH₂ and 4.3 NH per nm²", "note": "N–H* + AlEt₃ → N–AlEt₂* + C₂H₆.", "r²SCAN+rVV10": -0.85, "rev-vdW-DF2": -0.68, "optB88-vdW": -0.85, "HSE06-D3(BJ)": -0.91, "ωB97M-V": -0.7}, {"member": "bare Cu(111)", "note": "AlEt₃ → C₆H₁₄Al* + H*, by C–H scission. The bound molecule comes within 2.8 Å of its periodic image, so its energy includes that contact.", "r²SCAN+rVV10": -0.47, "rev-vdW-DF2": -0.08, "optB88-vdW": -0.17}, {"member": "bare Mo(110)", "note": "AlEt₃ → C₆H₁₄Al* + H*, by C–H scission. Another proposed path, which might be lower, came to nothing in DFT.", "r²SCAN+rVV10": -2.17, "rev-vdW-DF2": -1.85, "optB88-vdW": -1.73}, {"member": "bare Ru(0001)", "note": "AlEt₃ → AlEt₂* + Et*. A path with no barrier was found. In its product's settled form a further bond (Al–C) is 42% longer than in the gas, and so has all but parted."}, {"member": "bare W(110)", "note": "AlEt₃ → C₆H₁₄Al* + H*, by C–H scission. Another proposed path, which might be lower, came to nothing in DFT.", "r²SCAN+rVV10": -2.38, "rev-vdW-DF2": -1.91, "optB88-vdW": -1.74}, {"member": "methylated amorphous SiO₂ (a model of SiOCH), with 2.8 Si–CH₃ and 1.4 OH per nm²", "note": "O–H* + AlEt₃ → O–AlEt₂* + C₂H₆.", "r²SCAN+rVV10": -0.79, "rev-vdW-DF2": -0.69, "optB88-vdW": -0.91, "HSE06-D3(BJ)": -0.83, "ωB97M-V": -0.69}], "agreement": {"margin": 0.03, "all methods": {"on_each_member's_sign": {"agree": 6, "disagree": 0}, "on_each_pair's_order": {"agree": 13, "disagree": 1, "too_close_to_tell": 1}}, "rev-vdW-DF2 against r²SCAN+rVV10": {"on_each_member's_sign": {"agree": 6, "disagree": 0}, "on_each_pair's_order": {"agree": 14, "disagree": 0, "too_close_to_tell": 1}, "mean_difference": 0.265, "mean_absolute_difference_as_percent_of_the_mean_size": 20.7, "mean_absolute_difference_in_changes_between_members_as_percent_of_their_mean_size": 19.8}, "optB88-vdW against r²SCAN+rVV10": {"on_each_member's_sign": {"agree": 6, "disagree": 0}, "on_each_pair's_order": {"agree": 13, "disagree": 1, "too_close_to_tell": 1}, "mean_difference": 0.195, "mean_absolute_difference_as_percent_of_the_mean_size": 20.7, "mean_absolute_difference_in_changes_between_members_as_percent_of_their_mean_size": 41.1}, "HSE06-D3(BJ) against r²SCAN+rVV10": {"on_each_member's_sign": {"agree": 3, "disagree": 0}, "on_each_pair's_order": {"agree": 3, "disagree": 0}, "mean_difference": -0.03, "mean_absolute_difference_as_percent_of_the_mean_size": 4.1, "mean_absolute_difference_in_changes_between_members_as_percent_of_their_mean_size": 30.4}, "ωB97M-V against r²SCAN+rVV10": {"on_each_member's_sign": {"agree": 3, "disagree": 0}, "on_each_pair's_order": {"agree": 2, "disagree": 0, "too_close_to_tell": 1}, "mean_difference": 0.13, "mean_absolute_difference_as_percent_of_the_mean_size": 14.7, "mean_absolute_difference_in_changes_between_members_as_percent_of_their_mean_size": 21.7}}}, {"quantity": "the fastest reaction's barrier from the bound molecule, in eV", "methods_and_checks": ["Plane-wave PAW DFT on slabs in the DFT code. Learned potentials proposed the structures, r²SCAN+rVV10 converged them, and any other method is a single point on those. Energies have no zero-point terms. The fastest of the searched reactions is taken for each member, by transition-state theory at 250 °C and 10 Pa, so its sort can change along the series. No rate can exceed the gas's collisions with a site. A star marks what is bound to the surface, and an amorphous face is one small patch, whose sites may not be typical. A product can fall back until its by-product leaves, or until a further step uses it up, which is assumed to take a second. An H atom that splits off an arriving molecule on a metal is assumed not to return. This method's transition states missed our check against measurements: r²SCAN+rVV10 put 18 of 19, mostly of small molecules on silicon and metals, lower against the gas than experiments do, and was off by 0.38 eV on average (76% of their mean size, or 3.7 decades in a rate at 250 °C), and rev-vdW-DF2 by 0.30 eV (59%). A second check judged r²SCAN+rVV10's mean errors by pass marks that we fixed beforehand. Its measurements are mostly of small molecules, and its desorptions mostly of weakly bound ones, near 200 K. The 55 free-energy barriers to desorption from metals were 22% off, mostly too high, which passes, but is no better than guessing one value for all (rev-vdW-DF2 was 30% off, mostly too low, and misses). Without Au and Ag r²SCAN+rVV10's error is 32%, which would miss. The 31 on bare oxides and graphite were 18% off, which passes (rev-vdW-DF2 was 29% off, and misses). The 20 prefactors of desorption were 1.5 decades off, mostly too high, which only just passes, but is no better than guessing one value for all. The 16 free-energy barriers to a first reaction on metals were 26% off, mostly too low, which misses (rev-vdW-DF2 was 26% off, mostly too low, and misses). The 14 free-energy barriers to a layer's decomposition on metals were 51% off, mostly too high, which misses, and is no better than guessing one value for all (rev-vdW-DF2 was 50% off, and misses). The worst was four times too high, in a perfect layer that left its fragments no free site, and 3 more layers gave no value. The 10 chances that a precursor reacts at a collision were 4.2 decades off, too high in 8, which misses, and is no better than guessing one value for all (rev-vdW-DF2 was 4.0 decades off, too high in 8, and misses). About half of those references are our estimates from the dose that saturates a face, whereas the calculation is for its best site. The 12 chances that H₂ or CH₄ reacts at a collision with a metal were 1.6 decades off, too high in 12, which passes (rev-vdW-DF2 was 1.0 decades off, too high in 10, and passes). The 43 full layers' densities were 27% off, which misses. On metals the outcome was right for 42 of 43 molecules that react on heating, and 18 of 27 that leave whole, which misses. Another 5 of its slowest cases hadn't ended. No rate was checked for a precursor of Mo, Ru or Hf, on a native oxide, or for any precursor on a layer. These are calculated steps on ideal slabs, and no forecast of whether or where a film grows, even where the methods agree. A rule that we built on such steps called 22 of 50 published cases of selective deposition rightly (44%), where always saying “no selectivity” gets 25."], "members": [{"member": "amorphous SiO₂ with 4.1 OH per nm²", "note": "O–H* + AlEt₃ → O–AlEt₂* + C₂H₆.", "r²SCAN+rVV10": 0.23, "rev-vdW-DF2": 0.15, "optB88-vdW": 0.12, "HSE06-D3(BJ)": 0.23, "ωB97M-V": 0.31}, {"member": "amorphous Si₃N₄ with 4.3 NH₂ and 4.3 NH per nm²", "note": "N–H* + AlEt₃ → N–AlEt₂* + C₂H₆.", "r²SCAN+rVV10": 0.95, "rev-vdW-DF2": 0.94, "optB88-vdW": 1.02, "HSE06-D3(BJ)": 1.05, "ωB97M-V": 1.18}, {"member": "bare Cu(111)", "note": "AlEt₃ → C₆H₁₄Al* + H*, by C–H scission. The bound molecule comes within 2.8 Å of its periodic image, so its energy includes that contact.", "r²SCAN+rVV10": 0.97, "rev-vdW-DF2": 0.94, "optB88-vdW": 0.93}, {"member": "bare Mo(110)", "note": "AlEt₃ → C₆H₁₄Al* + H*, by C–H scission. Another proposed path, which might be lower, came to nothing in DFT.", "r²SCAN+rVV10": 0.43, "rev-vdW-DF2": 0.41, "optB88-vdW": 0.46}, {"member": "bare W(110)", "note": "AlEt₃ → C₆H₁₄Al* + H*, by C–H scission. Another proposed path, which might be lower, came to nothing in DFT.", "r²SCAN+rVV10": 0.36, "rev-vdW-DF2": 0.34, "optB88-vdW": 0.39}, {"member": "methylated amorphous SiO₂ (a model of SiOCH), with 2.8 Si–CH₃ and 1.4 OH per nm²", "note": "O–H* + AlEt₃ → O–AlEt₂* + C₂H₆.", "r²SCAN+rVV10": 0.31, "rev-vdW-DF2": 0.27, "optB88-vdW": 0.29, "HSE06-D3(BJ)": 0.33, "ωB97M-V": 0.44}], "agreement": {"margin": 0.03, "all methods": {"on_each_member's_sign": {"agree": 6, "disagree": 0}, "on_each_pair's_order": {"agree": 14, "disagree": 0, "too_close_to_tell": 1}}, "rev-vdW-DF2 against r²SCAN+rVV10": {"on_each_member's_sign": {"agree": 6, "disagree": 0}, "on_each_pair's_order": {"agree": 14, "disagree": 0, "too_close_to_tell": 1}, "mean_difference": -0.0333, "mean_absolute_difference_as_percent_of_the_mean_size": 6.2, "mean_absolute_difference_in_changes_between_members_as_percent_of_their_mean_size": 7.4}, "optB88-vdW against r²SCAN+rVV10": {"on_each_member's_sign": {"agree": 6, "disagree": 0}, "on_each_pair's_order": {"agree": 14, "disagree": 0, "too_close_to_tell": 1}, "mean_difference": -0.00667, "mean_absolute_difference_as_percent_of_the_mean_size": 9.2, "mean_absolute_difference_in_changes_between_members_as_percent_of_their_mean_size": 20.4}, "HSE06-D3(BJ) against r²SCAN+rVV10": {"on_each_member's_sign": {"agree": 3, "disagree": 0}, "on_each_pair's_order": {"agree": 3, "disagree": 0}, "mean_difference": 0.04, "mean_absolute_difference_as_percent_of_the_mean_size": 8.1, "mean_absolute_difference_in_changes_between_members_as_percent_of_their_mean_size": 13.9}, "ωB97M-V against r²SCAN+rVV10": {"on_each_member's_sign": {"agree": 3, "disagree": 0}, "on_each_pair's_order": {"agree": 3, "disagree": 0}, "mean_difference": 0.147, "mean_absolute_difference_as_percent_of_the_mean_size": 29.5, "mean_absolute_difference_in_changes_between_members_as_percent_of_their_mean_size": 20.8}}}, {"quantity": "the fastest reaction's effective free-energy barrier G at 250 °C and 10 Pa, in eV, such that its rate for a site is (kT/h) exp(−G/kT)", "methods_and_checks": ["Plane-wave PAW DFT on slabs in the DFT code. Learned potentials proposed the structures, r²SCAN+rVV10 converged them, and any other method is a single point on those. Energies have no zero-point terms. The fastest of the searched reactions is taken for each member, by transition-state theory at 250 °C and 10 Pa, so its sort can change along the series. No rate can exceed the gas's collisions with a site. A star marks what is bound to the surface, and an amorphous face is one small patch, whose sites may not be typical. A product can fall back until its by-product leaves, or until a further step uses it up, which is assumed to take a second. An H atom that splits off an arriving molecule on a metal is assumed not to return. This method's transition states missed our check against measurements: r²SCAN+rVV10 put 18 of 19, mostly of small molecules on silicon and metals, lower against the gas than experiments do, and was off by 0.38 eV on average (76% of their mean size, or 3.7 decades in a rate at 250 °C), and rev-vdW-DF2 by 0.30 eV (59%). A second check judged r²SCAN+rVV10's mean errors by pass marks that we fixed beforehand. Its measurements are mostly of small molecules, and its desorptions mostly of weakly bound ones, near 200 K. The 55 free-energy barriers to desorption from metals were 22% off, mostly too high, which passes, but is no better than guessing one value for all (rev-vdW-DF2 was 30% off, mostly too low, and misses). Without Au and Ag r²SCAN+rVV10's error is 32%, which would miss. The 31 on bare oxides and graphite were 18% off, which passes (rev-vdW-DF2 was 29% off, and misses). The 20 prefactors of desorption were 1.5 decades off, mostly too high, which only just passes, but is no better than guessing one value for all. The 16 free-energy barriers to a first reaction on metals were 26% off, mostly too low, which misses (rev-vdW-DF2 was 26% off, mostly too low, and misses). The 14 free-energy barriers to a layer's decomposition on metals were 51% off, mostly too high, which misses, and is no better than guessing one value for all (rev-vdW-DF2 was 50% off, and misses). The worst was four times too high, in a perfect layer that left its fragments no free site, and 3 more layers gave no value. The 10 chances that a precursor reacts at a collision were 4.2 decades off, too high in 8, which misses, and is no better than guessing one value for all (rev-vdW-DF2 was 4.0 decades off, too high in 8, and misses). About half of those references are our estimates from the dose that saturates a face, whereas the calculation is for its best site. The 12 chances that H₂ or CH₄ reacts at a collision with a metal were 1.6 decades off, too high in 12, which passes (rev-vdW-DF2 was 1.0 decades off, too high in 10, and passes). The 43 full layers' densities were 27% off, which misses. On metals the outcome was right for 42 of 43 molecules that react on heating, and 18 of 27 that leave whole, which misses. Another 5 of its slowest cases hadn't ended. No rate was checked for a precursor of Mo, Ru or Hf, on a native oxide, or for any precursor on a layer. These are calculated steps on ideal slabs, and no forecast of whether or where a film grows, even where the methods agree. A rule that we built on such steps called 22 of 50 published cases of selective deposition rightly (44%), where always saying “no selectivity” gets 25."], "members": [{"member": "amorphous SiO₂ with 4.1 OH per nm²", "note": "O–H* + AlEt₃ → O–AlEt₂* + C₂H₆. In r²SCAN+rVV10 that rate is 10^4.3 s⁻¹.", "r²SCAN+rVV10": 0.9, "rev-vdW-DF2": 0.9, "optB88-vdW": 0.9, "HSE06-D3(BJ)": 0.9, "ωB97M-V": 0.9}, {"member": "amorphous Si₃N₄ with 4.3 NH₂ and 4.3 NH per nm²", "note": "N–H* + AlEt₃ → N–AlEt₂* + C₂H₆. In r²SCAN+rVV10 that rate is 10^3.8 s⁻¹.", "r²SCAN+rVV10": 0.95, "rev-vdW-DF2": 1.0, "optB88-vdW": 1.01, "HSE06-D3(BJ)": 1.03, "ωB97M-V": 1.16}, {"member": "bare Cu(111)", "note": "AlEt₃ → C₆H₁₄Al* + H*, by C–H scission. In r²SCAN+rVV10 that rate is 10^4.2 s⁻¹. By r²SCAN+rVV10 at 250 °C its H could return within a second, so its rate holds only if that H is carried off. The bound molecule comes within 2.8 Å of its periodic image, so its energy includes that contact.", "r²SCAN+rVV10": 0.92, "rev-vdW-DF2": 1.25, "optB88-vdW": 1.16}, {"member": "bare Mo(110)", "note": "AlEt₃ → C₆H₁₄Al* + H*, by C–H scission. Another proposed path, which might be lower, came to nothing in DFT. In r²SCAN+rVV10 that rate is 10^4.3 s⁻¹. Even unreacted, the molecule stays bound for over a second.", "r²SCAN+rVV10": 0.9, "rev-vdW-DF2": 0.9, "optB88-vdW": 0.9}, {"member": "bare Ru(0001)", "note": "AlEt₃ → AlEt₂* + Et*. A path with no barrier was found. In its product's settled form a further bond (Al–C) is 42% longer than in the gas, and so has all but parted. In r²SCAN+rVV10 that rate is 10^4.3 s⁻¹. Even unreacted, the molecule stays bound for over a second.", "r²SCAN+rVV10": 0.9, "rev-vdW-DF2": 0.9, "optB88-vdW": 0.9}, {"member": "bare W(110)", "note": "AlEt₃ → C₆H₁₄Al* + H*, by C–H scission. Another proposed path, which might be lower, came to nothing in DFT. In r²SCAN+rVV10 that rate is 10^4.3 s⁻¹. Even unreacted, the molecule stays bound for over a second.", "r²SCAN+rVV10": 0.9, "rev-vdW-DF2": 0.9, "optB88-vdW": 0.9}, {"member": "methylated amorphous SiO₂ (a model of SiOCH), with 2.8 Si–CH₃ and 1.4 OH per nm²", "note": "O–H* + AlEt₃ → O–AlEt₂* + C₂H₆. In r²SCAN+rVV10 that rate is 10^4.3 s⁻¹.", "r²SCAN+rVV10": 0.91, "rev-vdW-DF2": 0.92, "optB88-vdW": 0.9, "HSE06-D3(BJ)": 0.9, "ωB97M-V": 0.92}], "agreement": {"margin": 0.05, "all methods": {"on_each_member's_sign": {"agree": 7, "disagree": 0}, "on_each_pair's_order": {"agree": 0, "disagree": 0, "too_close_to_tell": 21}}, "rev-vdW-DF2 against r²SCAN+rVV10": {"on_each_member's_sign": {"agree": 7, "disagree": 0}, "on_each_pair's_order": {"agree": 0, "disagree": 0, "too_close_to_tell": 21}, "mean_difference": 0.0557, "mean_absolute_difference_as_percent_of_the_mean_size": 6.1, "mean_absolute_difference_in_changes_between_members_as_percent_of_their_mean_size": null}, "optB88-vdW against r²SCAN+rVV10": {"on_each_member's_sign": {"agree": 7, "disagree": 0}, "on_each_pair's_order": {"agree": 0, "disagree": 0, "too_close_to_tell": 21}, "mean_difference": 0.0414, "mean_absolute_difference_as_percent_of_the_mean_size": 4.9, "mean_absolute_difference_in_changes_between_members_as_percent_of_their_mean_size": null}, "HSE06-D3(BJ) against r²SCAN+rVV10": {"on_each_member's_sign": {"agree": 3, "disagree": 0}, "on_each_pair's_order": {"agree": 0, "disagree": 0, "too_close_to_tell": 3}, "mean_difference": 0.0233, "mean_absolute_difference_as_percent_of_the_mean_size": 3.3, "mean_absolute_difference_in_changes_between_members_as_percent_of_their_mean_size": null}, "ωB97M-V against r²SCAN+rVV10": {"on_each_member's_sign": {"agree": 3, "disagree": 0}, "on_each_pair's_order": {"agree": 0, "disagree": 0, "too_close_to_tell": 3}, "mean_difference": 0.0733, "mean_absolute_difference_as_percent_of_the_mean_size": 8.0, "mean_absolute_difference_in_changes_between_members_as_percent_of_their_mean_size": null}}}]}